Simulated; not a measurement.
{"formula": "Ag2Al2Te3Se", "space_group": "C2", "property": "point defect", "of": {"defect": "Te on Se's site"}, "method": {"name": "HSE06 supercell at one k-point, with the atoms held where r²SCAN+rVV10 left them after a search in PBEsol, and corrected for its size", "program": "VASP 6.6.1, with our DFT code for the band gap and the permittivities, and pydefect 0.10.1 for the correction", "known_error": "This sort of defect wasn't checked systematically, but donors' levels deeper than 0.1 eV were 0.3 eV from measured ones on average, and anion vacancies' 0.5 eV."}, "notes": ["Charges from +2 to −2 were calculated, in a supercell of 48 atoms whose images lie 11.6 Å apart. There, at one mean-value k-point, away from Γ, VASP relaxed 15 defect structures with PBEsol, and then, with r²SCAN+rVV10, the best at each charge that the defect held. A relaxation stops, often at its first step in the second functional, once it is predicted to gain under 4 meV more in the first or 8 meV in the second, and that gain is counted. One that runs out of steps may have up to 50 meV left. The size correction (after Kumagai and Oba) uses a static permittivity of 9.1 to 9.4 by axis.", "An electron that might trap itself beside it wasn't sought. Only the nearest neighbours are listed, so longer bonds may be left out.", "The remaining notes are on the crystal's structure and ground state.", "r²SCAN+rVV10 puts Cu's and Ag's filled d levels too high, so such a compound's gap is typically 0.6 to 1.1 eV too narrow, and can close.", "With spin–orbit coupling a gap in r²SCAN+rVV10 is usually too narrow, so it needn't be nearer the real one than the gap without."], "structure": {"cell": {"a": 13.175, "b": 6.289, "c": 6.218, "beta": 117.11}, "sites": [["Ag", "4c", 0.1188, 0, 0.8582], ["Al", "4c", 0.1205, 0.4774, 0.3822], ["Te", "2a", 0, 0.7102, 0], ["Te", "4c", 0.25, 0.7346, 0.7307], ["Se", "2b", 0, 0.27, 0.5]], "relaxed_in": "r²SCAN+rVV10", "starting_structure": "a calculated one from the Open Quantum Materials Database"}, "values": {"host_band_gap_eV": 2.07, "stable_charges": [0], "transition_levels": []}, "ground_state": {"method": "r²SCAN+rVV10", "program": "our DFT code", "energy_above_hull_meV_per_atom": 15, "magnetic_order": "none"}, "notes_on_the_results": {"notes": ["VASP then ran HSE06 on one of the defect's structures and on the perfect cell, with the atoms held. Those are the states that were stable in r²SCAN or might become so, and the hybrid hasn't tested any other charge. The valence-band top is the perfect cell's highest level, moved by r²SCAN's step from its k-point to the true top, and the gap of 2.1 eV is HSE06's by our DFT code. These values leave out spin–orbit coupling, which narrows the ground state's gap by 0.13 eV.", "The defect is neutral at every Fermi level, with no level found in the gap. No positive state was found to be stable in the gap. No negative state was found to be stable in the gap.", "Counting from the valence-band top, the study from r²SCAN+rVV10's energies, in the same gap, has no level in the gap.", "At a charge of 0, it has 2 Al at 2.59 Å and 2 Ag at 2.76 Å, where Se had 2 Al at 2.41 Å and 2 Ag at 2.67 Å."]}, "run_times": {"this_property": ["Our DFT code, r²SCAN single point, 2 runs (8 atoms): 12 s (48 k-points) and 15 s (180 k-points) on 4 vCPUs (AMD EPYC).", "Our DFT code, r²SCAN single point with band energies, 3 runs (8 atoms): from 7 s (48 k-points, bands at 5 k-points) to 23 s (75 k-points, bands at 4 k-points) on 4 vCPUs, summing to 46 s.", "Our DFT code, HSE06 single point with band energies (8 atoms, 50 k-points, bands at 3 k-points): 1.7 min on 16 vCPUs (AMD EPYC).", "Our DFT code, r²SCAN DFPT Γ-point phonons, permittivity and Born charges with their ground state (8 atoms, 72 k-points, 6×6×6 k-mesh for the density and further k-points of its own for the field's response): 6 s on one H100 GPU.", "pydefect, finite-size charge corrections, 12 runs: 2 to 3 s each on 4 vCPUs (AMD EPYC), summing to 28 s.", "Its runs, timed or not, include those on the perfect crystal, and the semilocal search for the defect's structures."]}}